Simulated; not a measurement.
{"formula": "Sr2Rh3Ga5", "space_group": "Ibam", "property": "relaxed structure and formation energy", "method": {"name": "r²SCAN", "program": "dft", "known_error": "On alloys and other crystals with few anions or none in our tests, it missed measured formation enthalpies by 0.05 eV per atom and volumes by 1.5% on average. Its competing phases and elements may have used any of our builds. Put on one zero, their energies agreed within 0.13 meV per atom in nine of ten, but about one magnetic run in fifty ended in another state."}, "notes": ["A learned potential took the relaxation's first steps, and DFT finished it. No distortion of lower symmetry was looked for, except any that an order of spins or orbitals brings, so the crystal may be unstable against one.", "The hull is built from a list of measured and predicted phases of these elements, in the same method. Most of those were relaxed by a learned potential and then loosely by DFT, which in a few left the potential's cell as it was.", "In our tests the cohesive energies of 22 transition metals missed by 0.4 eV per atom on average, and a compound carries its elements' errors in proportion.", "The states at the Fermi level are averaged over about 0.1 eV.", "A label such as Rh1 counts that element's sites, in the structure's order.", "The formation energy is relative to fcc Sr (ferromagnetic in r²SCAN, unlike the real metal; the moments lower that metal by about 8 meV per Sr atom), fcc Rh and α-Ga.", "Our list of phases has no other structure of this formula, so none was compared."], "values": {"formation_energy_eV_per_atom": -0.666, "energy_above_hull_meV_per_atom": 58, "cohesive_energy_eV_per_atom": 4.08, "band_gap_eV": 0.0, "states_at_fermi_level_per_eV_per_atom": 0.5, "unenhanced_sommerfeld_coefficient_mJ_per_K2_per_mol_of_atoms": 1.18, "density_g_per_cm3": 7.22, "volume_Å3_per_atom": 19.16, "magnetic_order": "none", "dimensions_of_bonding": 3, "is_polar": false, "nearest_neighbours_Å": {"Rh–Ga": 2.5, "Sr–Ga": 3.13}, "neighbours": {"Sr": "10 Ga at 3.13 to 3.42 Å and 4 Rh (2 at 3.26, 1 at 3.32 and 1 at 3.39 Å)", "Rh1": "6 Ga (4 at 2.53 and 2 at 2.69 Å) and 2 Rh at 2.96 Å", "Rh2": "5 Ga (2 at 2.50, 1 at 2.54 and 2 at 2.56 Å) and 4 Sr (2 at 3.26, 1 at 3.32 and 1 at 3.39 Å)", "Ga1": "4 Rh at 2.50 Å, 2 Ga at 2.96 Å and 4 Sr at 3.29 Å", "Ga2": "3 Rh (2 at 2.56 and 1 at 2.69 Å), 4 Ga (2 at 2.68 and 2 at 2.96 Å) and 4 Sr (2 at 3.30 and 2 at 3.36 Å)", "Ga3": "3 Rh (2 at 2.53 and 1 at 2.54 Å), 2 Ga at 2.68 Å and 4 Sr (1 at 3.13, 2 at 3.21 and 1 at 3.42 Å)"}, "lowest_mixture_of_other_formulas": [{"formula": "SrRh2Ga3", "space_group": "Cmcm", "share_of_atoms": 0.6, "formation_energy_eV_per_atom": -0.736, "structure_is_from": "OQMD"}, {"formula": "SrRh2Ga2", "space_group": "Fddd", "share_of_atoms": 0.25, "formation_energy_eV_per_atom": -0.768, "structure_is_from": "the Materials Project"}, {"formula": "SrGa2", "space_group": "P6/mmm", "share_of_atoms": 0.15, "formation_energy_eV_per_atom": -0.602, "structure_is_from": "the Materials Project"}], "energy_above_that_mixture_meV_per_atom": 58}, "structure": {"cell": {"a": 10.327, "b": 12.528, "c": 5.923}, "sites": [["Sr", "8j", 0.2305, 0.3627, 0], ["Rh", "4a", 0, 0, 0.25], ["Rh", "8j", 0.098, 0.6386, 0], ["Ga", "4b", 0.5, 0, 0.25], ["Ga", "8g", 0, 0.2151, 0.25], ["Ga", "8j", 0.1616, 0.096, 0]], "relaxed_in": "r²SCAN", "before_relaxation": {"source": "a calculated one from the Alexandria database", "space_group": "Ibam", "cell": {"a": 10.285, "b": 12.797, "c": 5.955}, "sites": [["Sr", "8j", 0.2279, 0.3596, 0], ["Rh", "4a", 0, 0, 0.25], ["Rh", "8j", 0.0917, 0.6428, 0], ["Ga", "4b", 0.5, 0, 0.25], ["Ga", "8g", 0, 0.2093, 0.25], ["Ga", "8j", 0.169, 0.0903, 0]]}}, "notes_on_the_results": {"notes": ["No lower state came from starting with parallel or opposed spins."]}, "run_times": {"relaxation_and_ground_state": ["The learned potential PET-MAD, first guess at the structure, which DFT may not use (20 atoms): 11 s on 4 vCPUs (Intel Xeon).", "r²SCAN single point, 2 runs (20 atoms): 20 s (96 k-points, light settings) and 46 s (32 k-points, spin-polarised) on 4 vCPUs (Intel Xeon).", "r²SCAN single point, 10 runs: from 10 s (20 atoms, 128 k-points, light settings) to 49 s (40 atoms, 64 k-points, spin-polarised, light settings) on 16 vCPUs, summing to 3.8 min.", "r²SCAN relaxation (20 atoms, 135 k-points, 6 steps): 24 s on 16 vCPUs (Intel Xeon).", "r²SCAN single point with band energies (20 atoms, 144 k-points, bands at 122 k-points): 43 s on 16 vCPUs (Intel Xeon).", "Together these used 84 vCPU-minutes."]}}